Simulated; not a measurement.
{"formula": "TiPd6Sn", "space_group": "P4/mmm", "property": "Bader charges", "method": {"name": "r²SCAN, with Bader's analysis of the density", "program": "our DFT code", "known_error": "In our tests on over 100 crystals, our DFT code's and VASP's mean charges of an element differed by 0.01 e in the median, and by about 0.3 e at most, in perchlorates, where our DFT code's match a calculation with all the electrons."}, "notes": ["Sites are numbered by element in the order of the structure's list, and are given only where an element's atoms differ by 0.05 e or more.", "A Bader charge is not an oxidation state: in a salt it's usually smaller, and in an alloy it also counts how the atoms share the space.", "Our own script averages the atoms' charges, and gives any maximum of the density on a bond between two like atoms of a non-metal or metalloid to those atoms.", "Electrons between the atoms, as in an electride, count as an atom's unless the density has a maximum there.", "The values leave out spin–orbit coupling."], "structure": {"cell": {"a": 3.952, "c": 7.877}, "sites": [["Ti", "1a", 0, 0, 0], ["Pd", "1c", 0.5, 0.5, 0], ["Pd", "1d", 0.5, 0.5, 0.5], ["Pd", "4i", 0, 0.5, 0.2394], ["Sn", "1b", 0, 0, 0.5]], "relaxed_in": "r²SCAN", "starting_structure": "a calculated one from the Alexandria database"}, "values": {"mean_charges_e": {"Ti": 1.6, "Pd": -0.41, "Sn": 0.83}, "charges_of_unlike_sites_e": {"Pd1": -0.46, "Pd2": -0.33, "Pd3": -0.41}, "mean_basin_volumes_Å3": {"Ti": 9.6, "Pd": 16.3, "Sn": 15.6}}, "ground_state": {"method": "r²SCAN", "program": "our DFT code", "energy_above_hull_meV_per_atom": 0, "magnetic_order": "none"}, "run_times": {"this_property": ["Our DFT code, r²SCAN single point with Bader charges (8 atoms, 810 k-points): 23 s on 4 vCPUs (AMD EPYC)."]}}